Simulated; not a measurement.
{"formula": "SrCa2Ag", "space_group": "P4/mmm", "property": "orbital make-up of the electronic states", "method": {"name": "r²SCAN, with Löwdin's projections of the states", "program": "our DFT code", "known_error": "In our tests on 61 crystals, our DFT code and VASP agreed within 0.05 eV on a centre and 1 point on a share nine times in ten, but another choice of orbitals often changes a share by 10 to 60% of itself, and typically moves a centre by 0.1 eV, or by 0.3 for an early metal's d and 0.7 for a metal's p."}, "notes": ["Our DFT code projects the states on free atoms' orbitals, made orthogonal by Löwdin's method, and our own script averages over energy, so counts and shares are approximate.", "A shell's centre is the mean energy of the middle 80% of its filled states, over all its element's atoms, and its marks are the means around their 10% and 90% points. Its count includes its share of the bonds, so a formally empty shell has one too.", "Energies are from the Fermi level, and states are counted down to −12 eV. A shell may have gaps between its marks, so its centre is a mean and needn't be a level. Weight in a distant band can pull a mark far out, and the centre too.", "Densities of states are of both spins, and are converged to about 5%, except beside narrow peaks and in dips. Those at the Fermi level are averaged over about 0.1 eV, so beside a steep edge they take in its tail.", "The rest of the states lies in shells that aren't named, such as most elements' outer s, or in no orbital, as between the atoms. Most metals' empty p shells aren't projected on, so their neighbours' counts and shares take in part of that weight.", "The empty d shells of Sr and Ca are projected on for the shares, and not for the counts.", "The d shells of Sr and Ca are wide enough to take in part of the neighbours' states, so their weight at the Fermi level can be too high."], "structure": {"cell": {"a": 3.816, "c": 9.957}, "sites": [["Sr", "1a", 0, 0, 0], ["Ca", "2h", 0.5, 0.5, 0.3238], ["Ag", "1b", 0, 0, 0.5]], "relaxed_in": "r²SCAN", "starting_structure": "a calculated one from the Alexandria database"}, "values": {"filled_shells": {"Ag 4d": {"electrons_per_atom": 9.9, "centre_eV": -4.95, "lower_mark_eV": -5.1, "upper_mark_eV": -4.7}}, "states_at_the_fermi_level_per_eV_per_atom": 0.49, "mean_states_per_eV_per_atom_in_ranges_from_the_fermi_level": {"−1.5 to 0 eV": 0.6, "−0.3 to 0 eV": 0.7, "0 to 0.3 eV": 0.57, "0 to 1.5 eV": 1.06}, "shares_at_the_fermi_level_percent": {"Ca 3d": 44, "Sr 4d": 16, "Ag 4d": 1, "the rest": 39}, "states_at_the_fermi_level_per_eV_per_atom_of_its_element": {"Sr 4d": 0.31, "Ca 3d": 0.43, "Ag 4d": 0.021}}, "ground_state": {"method": "r²SCAN", "program": "our DFT code", "energy_above_hull_meV_per_atom": null, "magnetic_order": "antiferromagnetic", "kind_of_order_is_decided_in_this_method": false}, "notes_on_the_results": {"notes": ["Within 1.5 eV of the Fermi level the density of states, per eV and atom and averaged over about 0.1 eV, is highest (1.67) at the upper end of that range. Within 1.5 eV of the Fermi level it is lowest (0.43) at −1.30 eV.", "The remaining notes are on the crystal's structure and ground state.", "The magnetic order is undecided, since the lowest states are too close to rank with confidence. The spin density's absolute value adds up to 1.20 μB per formula unit, and the moments within atomic spheres, without their signs, to 0.04. Before it's relaxed, this state lies 8.6 meV per atom below the one without spin. DFT often gives a metal weak moments that the real one lacks, so this one's may not be real.", "The energy above the hull has no value, since the competing phases weren't searched for spins that no one atom holds, which could lower them too. Another structure of this formula, one from Alexandria in space group Cmcm, lies 38 meV per atom below the crystal's state without spin."]}, "run_times": {"this_property": ["Our DFT code, r²SCAN single point with density of states, 2 runs (4 atoms, 324 k-points, 2,023-point k-mesh for the density of states, spin-polarised): 2.5 to 2.6 min each on 4 vCPUs (Intel Xeon).", "Our DFT code, r²SCAN single point with density of states, 2 runs (4 atoms, 324 k-points, 2,023-point k-mesh for the density of states, spin-polarised): 54 to 74 s each on 16 vCPUs (Intel Xeon).", "Together these used 55 vCPU-minutes.", "Of these, the runs added for the analysis of the shells (methods run: r²SCAN) used 30 vCPU-minutes.", "Of these, the runs added for the analysis of the Fermi level (methods run: r²SCAN) used 25 vCPU-minutes.", "A calculation may also rest on runs that weren't added for it."]}}